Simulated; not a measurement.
{"formula": "Co2MnAl", "space_group": "P4/mmm", "property": "magnetic ground state among collinear orders", "method": {"name": "r²SCAN", "program": "dft", "known_error": "On metals of V to Ni other than oxides and halides in our tests, it told rightly whether a magnet has a net moment or is an antiferromagnet in 82 of 96, made strong magnets' net moments 14% too large on average, and gave moments to 13 of 22 that have no magnetic order. Its competing phases and elements may have used any of our builds. Put on one zero, their energies agreed within 0.13 meV per atom in nine of ten, but about one magnetic run in fifty ended in another state."}, "notes": ["The moments are spins alone, and a site's is that within a sphere whose radius is about 0.4 of its atom's shortest bond.", "The polarisation is averaged over about 0.1 eV.", "Moments that are too large can reverse the polarisation's sign, as they do in iron.", "r²SCAN puts the magnetic metals Cr, Fe and Co too low in energy beside many of their compounds, so one that has been made can seem unstable, most of all where that element is among its competing phases.", "In our tests r²SCAN made most magnetic metals' net moments too large, a few by over half. A weak moment can be several times too large, and even a large one may not be real."], "caution": "Some of these results are doubtful; see the notes after them.", "values": {"magnetic_order": "ferromagnetic", "kind_of_order_is_decided_in_this_method": true, "net_moment_μB_per_formula_unit": 4.09, "magnetisation_T": 1.05, "site_moments_μB": {"Co": 0.76, "Mn": 2.97, "Al": -0.09}, "spin_polarisation_at_fermi_level_percent": 60, "list_of_orders": [{"order": "parallel spins", "energy_meV_per_magnetic_atom": 0}, {"order": "spins opposed in 1/4 of the Co–Mn pairs at 2.45 Å, 1/4 of the Co–Co pairs at 2.82 Å and half at 2.85 Å (1.0 μB on Co)", "energy_meV_per_magnetic_atom": 62}, {"order": "spins opposed in 1/4 of the Co–Mn pairs at 2.45 Å, half of the Co–Co pairs at 2.82 Å and none at 2.85 Å (1.0 μB on Co)", "energy_meV_per_magnetic_atom": 66}]}, "measured": ["Measured on Co2MnAl (Fm-3m): saturation magnetisation 0.988 T (bulk).", "Measured on Co2MnAl (Fm-3m): saturation moment per atom 1 μB.", "Measured on Co2MnAl (Fm-3m): saturation moment per atom 0.99 μB (polycrystal, 5 K, SQUID magnetometry).", "Measured on Co2MnAl (L2_1 Heusler, Fm-3m): saturation moment per atom 1.01 μB."], "structure": {"cell": {"a": 3.991, "c": 2.851}, "sites": [["Co", "2e", 0, 0.5, 0.5], ["Mn", "1a", 0, 0, 0], ["Al", "1c", 0.5, 0.5, 0]], "relaxed_in": "r²SCAN", "starting_structure": "a calculated one from the Open Quantum Materials Database"}, "ground_state": {"method": "r²SCAN", "program": "dft", "energy_above_hull_meV_per_atom": 28}, "notes_on_the_results": {"notes": ["By their coarse meshes of k-points, the list's energies can be several meV off.", "Another structure of this formula, one from the Materials Project in space group Fm-3m, lies 20 meV per atom below the crystal.", "This is the lowest state found from 11 collinear starts. The list's distances and energies, per Co or Mn atom, are from rougher runs with fewer k-points, on the structure relaxed from parallel spins. With the two compared states relaxed and with the full k-points, the best other state (spins opposed in 1/4 of the Co–Mn pairs at 2.45 Å, half of Co–Co at 2.82 Å and none at 2.85 Å) lies 44 meV per Co or Mn atom higher. The list leaves out further states, from +145 up.", "The best other state, which lay at +66 meV per Co or Mn atom in the rougher runs, has relaxed into a structure that differs from the ground state's by a strain of up to 4.0% and shifts of up to 0.04 Å. A start with parallel spins that is relaxed from there reaches no clearly lower form.", "It isn't a half-metal: the minority spin has a gap of 1.00 eV, but the Fermi level lies 0.29 eV below it."]}}